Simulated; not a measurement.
{"formula": "Mn0.25Y0.75CoGe", "space_group": "Pnma", "property": "random alloy", "of": {"alloy": "Mn1-xYxCoGe", "x": 0.75}, "method": {"name": "r²SCAN on a special quasirandom cell of 48 atoms, at 0 K and without the entropy of mixing", "program": "The DFT code, and icet 4.0 for the arrangement", "known_error": "We have no test on such alloys, and in our tests on eight alloys of two metals, the mixing energy missed the measured or fitted one by 17 meV per atom on average, and by 48 in Cu–Au."}, "notes": ["In our tests on metals, r²SCAN made strong magnets' moments 14% too large on average, and gave moments to many that have no magnetic order, which can also shift a mixing energy.", "The cell holds only 4 Mn atoms, so it is a rough stand-in for a random alloy.", "r²SCAN puts the magnetic metals Cr, Fe and Co too low in energy beside many of their compounds, so one that has been made can seem unstable, most of all where that element is among its competing phases. In our tests, the formation energies of CoSb, Co₂P, Zr₂Co, HfCo₂, FeGe, FeSi and Cr₃Si lay about 0.1 to 0.2 eV per atom above measured ones, but those of Pt's alloys with Cr or Fe (CrPt₃, FePt, FePt₃ and Fe₃Pt) lay about as far below."], "caution": "Some of these results are doubtful; see the notes after them.", "structure": {"cell": {"a": 6.824, "b": 4.174, "c": 7.074}, "sites": [[{"Mn": 0.25, "Y": 0.75}, "4c", -0.0144, 0.25, 0.1983], ["Co", "4c", 0.1516, 0.25, 0.5608], ["Ge", "4c", 0.2954, 0.25, 0.8934]], "relaxed_in": "r²SCAN", "starting_structure": "one between the relaxed MnCoGe and YCoGe, both begun in the structure of MnCoGe, which is a calculated one from the Materials Project"}, "values": {"mixing_energy_meV_per_atom": 43.4, "interaction_parameter_eV_per_shared_site": 0.695, "formation_energy_eV_per_atom": -0.486, "net_spin_moment_μB_per_atom": null, "mean_sizes_of_spin_moments_in_atomic_spheres_μB": {"Mn": 3.99, "Co": 1.18}, "density_g_per_cm3": 6.99, "volume_Å3_per_atom": 16.79, "volume_above_vegards_law_percent": 1.5}, "ground_state": {"method": "r²SCAN", "program": "dft", "energy_above_hull_meV_per_atom": 110}, "notes_on_the_results": {"notes": ["One of its two starts of the spins gave no result, and may have been far lower, so its energies are only upper limits.", "Among measured and predicted phases the hull is of YCo2Ge2 (I4/mmm), YGe (Cmcm) and MnCo2 (Cmmm), and lies 67 meV per atom below the end members in this structure, from which the mixing energy is taken.", "The mixing energy takes the end members on the cell's own k-points, and would be 43.5 meV per atom with them on their usual meshes. In our tests on small cells of metals, the k-points left errors of up to 4 meV per atom in the mixing energy.", "The cell's spins were started in the antiferromagnetic order that was found for YCoGe. Another cell, which was started in MnCoGe's order, gave no result. No other start was tried, so a lower state may exist, and a real alloy's spins may be disordered. The mixing energy is taken from each end member's own lowest state, which for MnCoGe is ferromagnetic.", "YCoGe has no spin on some or all of the sites of Mn, whose spins were started all parallel, which needn't be their own order.", "The cell's net moment of 0.33 μB per atom doesn't count as a value, since it depends on how this one arrangement shares the atoms between the two directions of spin.", "The structure is the supercell's average, in MnCoGe's symmetry, and the atoms lie up to 0.17 Å from its sites. A learned potential took the relaxation's first steps, and DFT finished it.", "The formation energy is relative to antiferromagnetic δ-Mn (lower in r²SCAN than its usual form), hcp Y (ferromagnetic in r²SCAN, unlike the real metal; the moments lower that metal by about 40 meV per Y atom), ferromagnetic fcc Co (lower in r²SCAN than its usual form) and diamond Ge."]}, "run_times": {"this_property": ["r²SCAN single point, 14 runs (spin-polarised): from 12 s (12 atoms, 60 k-points) to 1.9 min (24 atoms, 288 k-points) on 4 vCPUs, summing to 12 min.", "r²SCAN relaxation, 2 runs (12 atoms, 240 k-points, spin-polarised): 68 s (8 steps) and 1.8 min (6 steps) on 4 vCPUs (Intel Xeon).", "r²SCAN relaxation, 2 runs (24 atoms, 120 k-points, spin-polarised, 7 steps): 5 s each on one H100 GPU.", "r²SCAN single point, 5 runs (spin-polarised, light settings): from 1.7 min (12 atoms, 280 k-points) to 5.8 min (24 atoms, 160 k-points) on 4 vCPUs, summing to 15 min.", "r²SCAN single point, 2 runs (spin-polarised, light settings): 71 s (12 atoms, 280 k-points) and 3.3 min (24 atoms, 160 k-points) on 16 vCPUs (AMD EPYC).", "r²SCAN single point, with its SCF unconverged (12 atoms, 280 k-points, spin-polarised, light settings): 3.5 min on 4 vCPUs (AMD EPYC 9R45).", "r²SCAN single point with band energies, 2 runs (12 atoms, 540 k-points, spin-polarised): 18 s (bands at 7 k-points) and 26 s (bands at 256 k-points) on 16 vCPUs (AMD EPYC).", "r²SCAN single point with band energies (12 atoms, 540 k-points, bands at 9 k-points, spin-polarised): 36 s on 4 vCPUs (AMD EPYC 9R45).", "The learned potential PET-OMat, first guess at the structure, which DFT may not use (12 atoms): 13 s on 4 vCPUs (AMD EPYC).", "r²SCAN single point, 3 runs (12 atoms): from 22 s (224 k-points, light settings) to 51 s (54 k-points, spin-polarised) on 4 vCPUs (Intel Xeon), summing to 97 s.", "r²SCAN single point, 31 runs (spin-polarised): from 12 s (12 atoms, 224 k-points, light settings) to 12 min (48 atoms, 120 k-points) on 16 vCPUs, summing to 30 min.", "r²SCAN relaxation, 8 runs (spin-polarised): from 14 s (12 atoms, 72 k-points, 2 steps) to 9.2 min (48 atoms, 4×4×4 k-mesh, 5 steps) on 16 vCPUs (Intel Xeon), summing to 15 min.", "r²SCAN single point with band energies (24 atoms, 216 k-points, bands at 180 k-points, spin-polarised): 92 s on 16 vCPUs (AMD EPYC).", "The learned potential PET-OMat, relaxations of the shaken end members, with the choice of their supercell, 2 runs: 21 s (60 atoms) and 21 s (48 atoms) on 4 vCPUs (AMD EPYC).", "icet and the learned potential PET-OMat, search for a special quasirandom structure, and its relaxation to start DFT from, 2 runs: 33 s (48 atoms) and 34 s (60 atoms) on 4 vCPUs (AMD EPYC).", "r²SCAN relaxation, with its SCF unconverged, 2 runs (60 atoms, 48 k-points, spin-polarised): 69 min to 5.5 h each on 16 vCPUs.", "r²SCAN relaxation, out of memory (60 atoms, 48 k-points, spin-polarised): 10 s on 32 vCPUs (Intel Xeon).", "Together these used 123 vCPU-hours and 10 s of an H100.", "Its runs, timed or not, include those on its pure end members."]}}